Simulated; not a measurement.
{"formula": "Bi2O3", "space_group": "Pm", "property": "orbital make-up of the electronic states", "method": {"name": "r²SCAN, with Löwdin's projections of the states", "program": "our DFT code", "known_error": "In our tests on 61 crystals, our DFT code and VASP agreed within 0.05 eV on a centre and 1 point on a share nine times in ten, but another choice of orbitals often changes a share by 10 to 60% of itself, and typically moves a centre by 0.1 eV, or by 0.3 for an early metal's d and 0.7 for a metal's p."}, "notes": ["Our DFT code projects the states on free atoms' orbitals, made orthogonal by Löwdin's method, and our own script averages over energy, so counts and shares are approximate.", "A shell's centre is the mean energy of the middle 80% of its filled states, over all its element's atoms, and its marks are the means around their 10% and 90% points. Its count includes its share of the bonds, so a formally empty shell has one too.", "What a shell has below the lowest energy that is counted, as in the 2s bands of N, O and F, is left out, so its count can be short.", "Energies are from the valence-band top, and states are counted down to −12 eV, or −17 for Bi 6s. A shell may have gaps between its marks, so its centre is a mean and needn't be a level. Weight in a distant band can pull a mark far out, and the centre too.", "The shares of the highest filled and the lowest empty state are means over any states that are degenerate with them. Those within 0.3 eV can differ, since a flatter band nearby can outweigh that state.", "The rest of the states lies in shells that aren't named, such as most elements' outer s, or in no orbital, as between the atoms.", "These states are calculated without spin–orbit coupling, which would split Bi 6p.", "The remaining notes are on the crystal's structure and ground state.", "With spin–orbit coupling a gap in r²SCAN is usually too narrow, so it needn't be nearer the real one than the gap without."], "values": {"filled_shells": {"Bi 6s": {"electrons_per_atom": 1.7, "centre_eV": -8.68, "lower_mark_eV": -10.4, "upper_mark_eV": -1.2}, "Bi 6p": {"electrons_per_atom": 1.4, "centre_eV": -3.7, "lower_mark_eV": -5.2, "upper_mark_eV": -1.4}, "O 2p": {"electrons_per_atom": 5.0, "centre_eV": -2.68, "lower_mark_eV": -5.9, "upper_mark_eV": -0.7}}, "shares_within_0.3_eV_of_the_valence_band_top_percent": {"O 2p": 77, "Bi 6s": 14, "Bi 6p": 6, "the rest": 3}, "shares_within_0.3_eV_of_the_conduction_band_bottom_percent": {"Bi 6p": 59, "O 2p": 25, "Bi 6s": 3, "the rest": 14}, "shares_of_the_highest_filled_state_percent": {"O 2p": 79, "Bi 6s": 12, "Bi 6p": 6, "the rest": 3}, "shares_of_the_lowest_empty_state_percent": {"Bi 6p": 58, "O 2p": 25, "Bi 6s": 2, "the rest": 15}}, "structure": {"cell": {"a": 4.281, "b": 3.664, "c": 5.568, "beta": 95.67}, "sites": [["Bi", "1a", 0, 0, 0], ["Bi", "1b", 0.4503, 0.5, 0.4603], ["O", "1a", 0.246, 0, 0.6538], ["O", "1a", 0.4627, 0, 0.1867], ["O", "1b", 1.0091, 0.5, 0.2323]], "relaxed_in": "r²SCAN", "starting_structure": "a calculated one from the Alexandria database"}, "ground_state": {"method": "r²SCAN", "program": "our DFT code", "energy_above_hull_meV_per_atom": 111, "magnetic_order": "none"}, "notes_on_the_results": {"notes": ["The remaining notes are on the crystal's structure and ground state.", "The crystal lies 111 meV per atom above another structure of this formula, a measured one (COD 1526458) in space group P2_1/c.", "Without spin–orbit coupling, a wide gap in r²SCAN of an oxide of Bi is typically within about 10% of the measured edge of absorption."]}, "run_times": {"this_property": ["Our DFT code, r²SCAN single point with density of states (5 atoms, 210 k-points, 1,950-point k-mesh for the density of states): 16 s on 16 vCPUs (Intel Xeon)."]}}